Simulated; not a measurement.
{"series": "Films of NbRh3 (space group P6_3/mmc) with diffuse faces", "what_changes": "the face and the current's direction", "about": "These values are gathered from the members' own records, and the series may have further members that aren't given here. A pair of members is compared in the methods that have both. The methods disagree on it if two put it in opposite orders, each by more than any stated margin, and it's otherwise too close to tell if one is within that margin. Signs are counted likewise. A percentage is null where the mean size is within the margin. Agreement between methods doesn't show that they're right.", "quantities": [{"quantity": "the resistivity at 10 nm and 295 K, in µΩ cm", "methods_and_checks": ["Plane-wave PAW DFT, on perfect crystals, each at its functional's own 0 K lattice. Each film or square line is a flawless single crystal at 295 K, with the bulk's bands, and with walls that are assumed to scatter every electron diffusely. Grain boundaries, liners, surface states and confinement are left out, so the narrowest widths only show that model's limit. It's solved in the relaxation-time approximation, in which each state takes the transport time of the nearest patch of the Fermi surface in the bulk's full Boltzmann solution for scattering by phonons. A mean is over 192 evenly spread orientations, as for long grains in series. This model passed its lab check on elemental metals' films. With diffuse faces the main method differed from 16 measured rises in resistivity of thin single-crystal films, of 6 elemental metals and nearly all from one laboratory, by 39% on average (12 too low), where our limit for passing is 50%, and gave about half of the one magnet's. It differed from 12 less certain values by a factor of 1.5 on average. An earlier study of this model missed a stricter limit on more films. Lines are unchecked. No compound has a firm check. The indices count a conventional cell whose a, b and c are 5.50, 5.50 and 4.41 Å."], "members": [{"member": "(0001), with the current along [11-20]", "r²SCAN": 15.2, "PBEsol": 14.4, "RPBE": 16.7, "r²SCAN with spin–orbit coupling": 15.6}, {"member": "(0001), with the current at right angles to [11-20]", "r²SCAN": 15.2, "PBEsol": 14.4, "RPBE": 16.7, "r²SCAN with spin–orbit coupling": 15.6}, {"member": "(10-10), with the current along [0001]", "r²SCAN": 12.8, "PBEsol": 11.8, "RPBE": 14.1, "r²SCAN with spin–orbit coupling": 13.6}, {"member": "(10-10), with the current at right angles to [0001]", "r²SCAN": 16.5, "PBEsol": 15.7, "RPBE": 18.0, "r²SCAN with spin–orbit coupling": 17.0}, {"member": "(11-20), with the current along [0001]", "r²SCAN": 12.8, "PBEsol": 11.8, "RPBE": 14.1, "r²SCAN with spin–orbit coupling": 13.6}, {"member": "(11-20), with the current at right angles to [0001]", "r²SCAN": 16.5, "PBEsol": 15.6, "RPBE": 17.9, "r²SCAN with spin–orbit coupling": 16.9}, {"member": "(10-11), with the current along [-12-10]", "r²SCAN": 16.0, "PBEsol": 15.2, "RPBE": 17.4, "r²SCAN with spin–orbit coupling": 16.4}, {"member": "(10-11), with the current at right angles to [-12-10]", "r²SCAN": 16.9, "PBEsol": 16.0, "RPBE": 18.2, "r²SCAN with spin–orbit coupling": 17.5}], "agreement": {"margin": 0.2, "all methods": {"on_each_member's_sign": {"agree": 8, "disagree": 0}, "on_each_pair's_order": {"agree": 24, "disagree": 0, "too_close_to_tell": 4}}, "PBEsol against r²SCAN": {"on_each_member's_sign": {"agree": 8, "disagree": 0}, "on_each_pair's_order": {"agree": 25, "disagree": 0, "too_close_to_tell": 3}, "mean_difference": -0.875, "mean_absolute_difference_as_percent_of_the_mean_size": 5.7, "mean_absolute_difference_in_changes_between_members_as_percent_of_their_mean_size": 5.4}, "RPBE against r²SCAN": {"on_each_member's_sign": {"agree": 8, "disagree": 0}, "on_each_pair's_order": {"agree": 24, "disagree": 0, "too_close_to_tell": 4}, "mean_difference": 1.4, "mean_absolute_difference_as_percent_of_the_mean_size": 9.2, "mean_absolute_difference_in_changes_between_members_as_percent_of_their_mean_size": 5.8}, "r²SCAN with spin–orbit coupling against r²SCAN": {"on_each_member's_sign": {"agree": 8, "disagree": 0}, "on_each_pair's_order": {"agree": 25, "disagree": 0, "too_close_to_tell": 3}, "mean_difference": 0.537, "mean_absolute_difference_as_percent_of_the_mean_size": 3.5, "mean_absolute_difference_in_changes_between_members_as_percent_of_their_mean_size": 10.6}}}]}